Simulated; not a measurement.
{"formula": "HfS2", "space_group": "R-3m", "property": "point defect", "of": {"defect": "Nb on Hf's site"}, "method": {"name": "r²SCAN+rVV10 supercell at one k-point, searched from several starting structures in PBEsol, corrected for its size, and set against HSE06's band edges", "program": "VASP 6.6.1, with our DFT code for the band edges and the permittivity, and pydefect 0.10.1 for the correction", "known_error": "Twenty donors' levels were 0.15 eV from measured ones on average, but the seven deeper than 0.1 eV were 0.4 off and the worst 1.4; formation energies were 0.5 eV off for Schottky and Frenkel pairs, nearly all in halides, and a like calculation of neutral oxygen vacancies was 0.8 eV off."}, "notes": ["Charges from +1 to −1 were calculated, in a supercell of 48 atoms whose images lie 9.6 Å apart. There, at one mean-value k-point, away from Γ, VASP relaxed nine defect structures with PBEsol, and then, with r²SCAN+rVV10, the best at each charge that the defect held. A relaxation stops, often at its first step in the second functional, once it is predicted to gain under 4 meV more in the first or 8 meV in the second, and that gain is counted. One that runs out of steps may have up to 50 meV left. The size correction (after Kumagai and Oba) uses a static permittivity of 5 to 36 by axis.", "Where Nb has a partly filled d or f shell, its levels are less sure, since r²SCAN misplaces such a shell.", "Each charge's spin was chosen in PBEsol, at a k-point that splits degenerate levels, so a higher one may be the true one. Only the nearest neighbours are listed, so longer bonds may be left out.", "The remaining notes are on the crystal's structure and ground state.", "The gap in r²SCAN+rVV10 is typically 20 to 30% too narrow, by our tests."], "caution": "Some of these results are doubtful; see the notes after them.", "values": {"host_band_gap_eV": 1.82, "stable_charges": [1, 0, -1], "transition_levels": [{"charges": "+1/0", "above_valence_band_eV": 0.95, "below_conduction_band_eV": 0.87, "kind": "electron localised at the defect"}, {"charges": "0/-1", "above_valence_band_eV": null, "below_conduction_band_eV": null}], "formation_energy_with_fermi_level_at_valence_band_top_eV": {"+1": -0.21, "0": 0.74, "-1": 2.38}, "formation_energy_with_fermi_level_in_mid_gap_eV": 0.7, "growth_for_these_energies": {"favours_the_defect": "most", "chemical_potentials_from_elements_at_0_K_eV": {"Nb": -3.15, "Hf": -4.88}, "in_equilibrium_with": ["solid NbS₂ from the Materials Project"]}, "unpaired_electrons": {"+1": 0, "0": 1, "-1": 2}, "capture_of_a_carrier": {"charge_before": 0, "captures": "hole", "zero_phonon_line_eV": 0.95, "relaxation_energy_eV": 0.31, "mean_phonon_energy_meV": 31, "huang_rhys_factor": 9.9, "classical_barrier_to_nonradiative_capture_eV": 0.34, "emission_peak_if_radiative_eV": 0.64, "emission_width_at_300_K_eV": 0.31}}, "structure": {"cell": {"a": 3.632, "c": 35.655}, "sites": [["Hf", "6c", 0, 0, 0.0824], ["S", "6c", 0, 0, 0.2106], ["S", "6c", 0, 0, 0.3755]], "relaxed_in": "r²SCAN+rVV10", "starting_structure": "a calculated one from the Alexandria database"}, "ground_state": {"method": "r²SCAN+rVV10", "program": "our DFT code", "energy_above_hull_meV_per_atom": 0, "magnetic_order": "none"}, "notes_on_the_results": {"notes": ["Aligned by the mean electrostatic potential, HSE06's valence-band top lies 0.31 eV below r²SCAN+rVV10's, and its conduction-band bottom 0.19 eV above r²SCAN+rVV10's, whose gap is 1.32 eV with the supercell's settings. These values leave out spin–orbit coupling, which hardly changes the ground state's gap. Unless it is said below, a deep level stays put while those edges move, so its depth changes by that edge's shift.", "At the level (+1/0) the electron is localised on a single Nb (one with 6 S neighbours). Its energy is taken from the orbital that it fills, in the distorted cell with that orbital empty, since r²SCAN would spread it out, and moves with the conduction-band bottom from r²SCAN to HSE06. The level (0/−1) isn't settled, since if the localised electron comes out too deep, it comes out too near the conduction band. The crossing (+1/−1) doesn't depend on that, and lies 1.29 eV above the valence-band top.", "At a charge of +1, it has 6 S at 2.46 to 2.52 Å, where Hf had 6 S at 2.54 Å. At a charge of −1, with two unpaired electrons and 76% of the atoms' spin on one Nb, it has 6 S at 2.54 to 2.59 Å, where Hf had 6 S at 2.54 Å. At a charge of 0 the defect has the localised electron. 63% of its orbital is on one Nb. The Nb's 6 bonds to S, of 2.46 to 2.52 Å, change by between −0.01 and +0.04 Å. Farther out, two Hf at 3.65 Å move most, by 0.07 Å inwards.", "At a charge of 0 the defect can capture a hole from the valence-band top, which frees 0.95 eV. The atoms then move, by 1.7 amu^½ Å in mass-weighted distance, and give 0.31 eV to phonons, so the emission peaks at 0.64 eV. Of that relaxation, 0.20 eV is the correction for the cell's size, mostly for the ions' polarisation beyond it. The motion and its forces are only those within the cell. By the forces that set off that motion, the phonons' mean energy is 31 meV, and so the Huang–Rhys factor is 9.9. That makes the band 0.23 eV wide at half its height in the cold, and 0.31 eV at 300 K. The two states' parabolas cross 0.34 eV up, which is the classical barrier to capture without light. Any error in HSE06's gap passes into these energies. Stiff modes rule the phonons' mean energy, so the Huang–Rhys factor is a lower bound. In our tests in GaN, this method's emission peaks were 0.15 to 0.9 eV too low.", "These numbers aren't settled, and are only for information. Counted from the valence-band top, the runs put the level (0/−1) at 1.64 eV.", "With the Fermi level less than 0.21 eV above the valence-band top its energy is below zero, so it would form until it had pushed the Fermi level back."]}, "run_times": {"this_property": ["Our DFT code, r²SCAN single point, 2 runs (6 atoms): 6 s (100 k-points) and 9 s (338 k-points) on 4 vCPUs (AMD EPYC).", "Our DFT code, r²SCAN single point with band energies, 4 runs (6 atoms): from 6 s (100 k-points, bands at 39 k-points) to 9 s (100 k-points, bands at 61 k-points) on 4 vCPUs (AMD EPYC), summing to 29 s.", "Our DFT code, HSE06 single point with band energies, 2 runs (6 atoms, 128 k-points): 23 s (bands at 1 k-point) and 40 s (bands at 2 k-points) on 16 vCPUs (AMD EPYC).", "Our DFT code, r²SCAN DFPT Γ-point phonons, permittivity and Born charges with their ground state (6 atoms, 128 k-points, further k-points of its own for the field's response): 25 s on 16 vCPUs (AMD EPYC).", "pydefect, finite-size charge corrections, 15 runs: 2 to 4 s each on 4 vCPUs (AMD EPYC), summing to 47 s.", "Its runs, timed or not, include those on the perfect crystal, and any on an element, but not those behind its hull of competing phases."]}}